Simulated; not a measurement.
{"formula": "SbAsTeSe2", "space_group": "R3m", "property": "point defect", "of": {"defect": "Tm on Sb's site"}, "method": {"name": "HSE06 supercell at one k-point, with the atoms held where r²SCAN+rVV10 left them after a search in PBEsol, and corrected for its size, with the 4f electrons of Tm held in the core, as many as Tm³⁺ has", "program": "VASP 6.6.1, with our DFT code for the band gap and the permittivities, and pydefect 0.10.1 for the correction", "known_error": "This sort of defect wasn't checked systematically, but donors' levels deeper than 0.1 eV were 0.3 eV from measured ones on average, and anion vacancies' 0.5 eV; any level at which the 4f shell of Tm gains or loses an electron is missing, and so is any charge that needs one."}, "notes": ["The 4f electrons of Tm are held in the core, so any band edge, level or trapping that they would bring is left out.", "An electron that might trap itself beside it wasn't sought. Only the nearest neighbours are listed, so longer bonds may be left out.", "The remaining notes are on the crystal's structure and ground state.", "The ground state's two gaps alone don't show whether spin–orbit coupling has inverted the bands.", "Without spin–orbit coupling, a narrow gap in r²SCAN+rVV10 of a compound of Sb, Te, Hg or Tl can be too wide as well as too narrow.", "With spin–orbit coupling a gap in r²SCAN+rVV10 is usually too narrow, unless the bands are inverted, so it needn't be nearer the real one than the gap without."], "caution": "Some of these results are doubtful; see the notes after them.", "values": {"host_band_gap_eV": 0.48, "stable_charges": [0], "transition_levels": []}, "structure": {"cell": {"a": 3.994, "c": 29.117}, "sites": [["Sb", "3a", 0, 0, 0], ["As", "3a", 0, 0, 0.2115], ["Te", "3a", 0, 0, 0.8235], ["Se", "3a", 0, 0, 0.3875], ["Se", "3a", 0, 0, 0.6035]], "relaxed_in": "r²SCAN+rVV10", "starting_structure": "a calculated one, made by putting other elements into a structure from the Materials Project or the Crystallography Open Database and relaxing it with the learned potential PET-OMat"}, "ground_state": {"method": "r²SCAN+rVV10", "program": "our DFT code", "energy_above_hull_meV_per_atom": 6, "magnetic_order": "none"}, "notes_on_the_results": {"notes": ["Charges from +2 to −2 were calculated, in a supercell of 50 atoms whose images lie 10.6 Å apart. There, at one mean-value k-point, away from Γ, VASP relaxed 15 defect structures with PBEsol, and then, with r²SCAN+rVV10, the best at each charge that the defect held. A relaxation stops, often at its first step in the second functional, once it is predicted to gain under 4 meV more in the first or 8 meV in the second, and that gain is counted. One that runs out of steps may have up to 50 meV left. The size correction (after Kumagai and Oba) uses a static permittivity of 20 to over 200 by axis, from our DFT code's perturbation theory with r²SCAN. That functional gives this crystal a direct gap of only 0.30 eV, so the permittivity is a rough one, from a coarse k-mesh that avoids the points of high symmetry.", "VASP then ran HSE06 on one of the defect's structures and on the perfect cell, with the atoms held. Those are the states that were stable in r²SCAN or might become so, and the hybrid hasn't tested any other charge. The valence-band top is the perfect cell's highest level, moved by r²SCAN's step from its k-point to the true top, and the gap of 0.5 eV is HSE06's by our DFT code. These values leave out spin–orbit coupling, which narrows the ground state's gap by 0.13 eV.", "The defect is neutral at every Fermi level, with no level found in the gap. No positive state was found to be stable in the gap. No negative state was found to be stable in the gap.", "Counting from the valence-band top, the study from r²SCAN+rVV10's energies, in the same gap, has no level in the gap.", "At a charge of 0, it has 6 Se at 2.82 Å, where Sb had 6 Se at 2.79 to 2.95 Å."]}, "run_times": {"this_property": ["Our DFT code, r²SCAN single point, 2 runs (5 atoms): 6 s (100 k-points) and 8 s (392 k-points) on 4 vCPUs (AMD EPYC).", "Our DFT code, r²SCAN single point with band energies, 3 runs (5 atoms, 200 k-points): from 6 s (bands at 3 k-points) to 18 s (bands at 104 k-points) on 4 vCPUs (AMD EPYC), summing to 32 s.", "Our DFT code, HSE06 single point with band energies (5 atoms, 121 k-points, bands at 6 k-points): 71 s on 16 vCPUs (Intel Xeon).", "Our DFT code, r²SCAN single point with band energies (5 atoms, 169 k-points, bands at 4 k-points): 5 s on 4 vCPUs (AMD EPYC 9R45).", "Our DFT code, r²SCAN DFPT permittivity and Born charges with their ground state (5 atoms, 100 k-points): 3.9 min on 4 vCPUs (AMD EPYC 9R45).", "Our DFT code, r²SCAN DFPT Γ-point phonons with their ground state (5 atoms, 100 k-points): 17 min on 4 vCPUs (Intel Xeon Platinum 8375C).", "pydefect, finite-size charge corrections, 12 runs: 2 to 4 s each on 4 vCPUs (AMD EPYC), summing to 36 s.", "Its runs, timed or not, include those on the perfect crystal, and the semilocal search for the defect's structures."]}}